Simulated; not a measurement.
{"formula": "Zn2Ti3O8", "space_group": "C2/m", "property": "pair of antisites", "of": {"defect": "Ti and Zn on each other's sites", "charge": 0}, "method": {"name": "r²SCAN supercell, relaxed in a fixed cell", "program": "dft", "known_error": "It wasn't checked against measurement; in our tests larger cells changed it by up to 0.52 eV, and may change it by more where the two atoms aren't neighbours or leave their sites."}, "notes": ["Two nearby atoms of unlike elements, from among Ti and Zn, were exchanged in a supercell of 78 atoms that repeats every 10.1 Å, and all atoms were relaxed in the fixed cell.", "Only the neutral defect was calculated, though in a crystal with a gap a charged one may cost less.", "An element's sites are numbered in the order in which the structure lists them.", "The remaining notes are on the crystal's structure and ground state.", "The gap in r²SCAN is typically 20 to 30% too narrow, by our tests."], "values": {"energy_to_exchange_two_nearby_atoms_eV": 0.9}, "structure": {"cell": {"a": 10.193, "b": 5.997, "c": 5.074, "beta": 111.5}, "sites": [["Zn", "4i", 0.3157, 0, 0.846], ["Ti", "2a", 0, 0, 0], ["Ti", "4h", 0, 0.2661, 0.5], ["O", "4i", 0.1112, 0, 0.7495], ["O", "4i", 0.3898, 0, 0.2744], ["O", "8j", 0.1062, 0.2319, 0.2573]], "relaxed_in": "r²SCAN", "starting_structure": "a calculated one from the Alexandria database"}, "ground_state": {"method": "r²SCAN", "program": "dft", "energy_above_hull_meV_per_atom": 47, "magnetic_order": "none"}, "notes_on_the_results": {"notes": ["The cheapest pair is Ti2–Zn (3.46 Å), whose exchange takes 0.90 eV.", "The mean distance to the atoms that were nearest to each site goes from 1.97 to 2.10 Å with Zn on Ti2's site (6 O, which end at 2.01 to 2.19 Å) and from 1.97 to 1.84 Å with Ti on Zn's site (4 O).", "The crystal's gap in r²SCAN is 2.72 eV, and the swap leaves no level deep in it, and no free electrons or holes.", "A learned potential (PET-OMat) gave DFT its first guesses, and found no other low minimum by pushing the atoms around this pair, leaving aside any in which it goes back. Also relaxed: Ti2–Zn (3.32 Å), 0.10 eV higher; Ti2–Zn (3.44 Å), 0.32 eV higher; Ti1–Zn (3.47 Å), 0.41 eV higher; Ti1–Zn (3.58 Å), 0.63 eV higher.", "The remaining notes are on the crystal's structure and ground state.", "The crystal lies 47 meV per atom above another structure of this formula, one from the Materials Project in space group P4_332."]}, "run_times": {"this_property": ["The learned potential PET-OMat, relaxations of a supercell with an antisite pair (78 atoms, 5 defect positions): 39 s on 16 vCPUs (Intel Xeon).", "r²SCAN relaxation in a fixed cell, 6 runs (78 atoms, 8 k-points): from 13 s (7 steps) to 57 s (6 steps) on 16 vCPUs, summing to 3.3 min.", "r²SCAN single point, 13 runs (78 atoms): from 16 s to 78 s (both of those: 8 k-points, spin-polarised) on 16 vCPUs, summing to 8.3 min.", "r²SCAN single point, 2 runs (13 atoms): 8 s (48 k-points) and 16 s (162 k-points) on 4 vCPUs (Intel Xeon).", "Together these used 3.3 vCPU-hours.", "Its runs, timed or not, include those on the perfect crystal."]}}